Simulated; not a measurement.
{"material": "amorphous TiO₂", "defect": "C in place of Ti", "method": "These results are calculated by density functional theory, in the hybrid HSE06 unless a key names another functional. The film is modelled by 6 periodic cells, with no surface, which were chosen from 8 for a low energy and a wide gap. First the learned potential PET-MAD-S 1.6 quenched them from the melt at about 50 K/ps, with springs to keep hot anions from pairing. r²SCAN then aged each by keeping whichever of over 100 local disturbances lowered it, and r²SCAN+rVV10 relaxed it to zero stress. Plain r²SCAN then relaxed its atoms once more. Each site is a random Ti atom of a cell. The film only relaxes about the defect, and isn't melted or annealed with it, so an impurity that was there during growth may be bonded otherwise. Our plane-wave PAW DFT code relaxed each charge at fixed volume and spin, first in r²SCAN (500 eV) from distorted starts and from the neighbouring charges' structures, and then in HSE06 (450 eV) from the best of those, at Γ. Spin–orbit coupling and zero-point motion are left out. Charged cells have Kumagai and Oba's correction, and vertical levels that of Gake et al., both in our own code, with the film's dielectric constants from perturbation theory in r²SCAN, at Γ in one to three of its cells.", "known_error": "In our tests, mostly on vacancies, H and main-group guests in oxides and nitrides, a site's thermodynamic level in HSE06 moved by 0.05 eV in VASP at the same structures (root mean square), by 0.2 in a cell four times as large, and by 0.2 with 60% more starts, which moved a mean of six sites by 0.1. Most hardly moved, and a few by 1 eV or more. Those starts moved HSE06's vertical levels by 0.4 eV, and formation energies in both HSE06 and r²SCAN by 0.2, apart from two sites in Si₃N₄. Where we compared them, HSE06's gaps of such cells lay from about 1.5 eV under measured ones (SiO₂ and AlN) to about 1 over (Nb₂O₅), so whether a level near an edge is in a real film's gap isn't settled.", "check_against_measurements": "In HSE06, eleven vertical levels in amorphous oxides were 0.9 eV from measured absorption, photoemission and detrapping energies (root mean square), which misses our bar of 0.6, though an absorption also has the attraction that these leave out. The error in a change was 1.2 eV, against 2.1 for predicting none. HSE06's thermodynamic levels in two silicate glasses failed against redox potentials in melts: under 80% of pairs were in order, and changes were worse than predicting none. A melt compensates each charge and these cells don't, and the errors follow the defect's charge, by about 1 eV for each unit.", "definitions": "A level is the Fermi level at which two relaxed charges are equal in energy, whatever barrier lies between them. A vertical level keeps the atoms of its first charge, and has no attraction between electron and hole. Each method's edges are its own highest filled and lowest empty levels of the same cell with nothing added. They can be tail states, and they and the film's own traps can lie on the miscoordinated atoms that a fast quench leaves. U is the level at which a charge gains an electron less that at which it loses one. It is given only at sites where every carrier is on or beside the defect, and the spin on the C changes in both steps with no bond between anions made or broken, so its mean needn't be the difference of the mean levels. A carrier counts as spread if under about half of it lies in a sphere of 15 atoms' volume. So small a cell can't hold a shallow, hydrogen-like state. A state with no unpaired electron is spin-restricted. Each method has its own state of each charge, which is the lowest that it found, except that one with a spread carrier has to be 0.7 eV lower to count, and one with a carrier trapped elsewhere 0.5 eV. Charges that weren't tried can be lower, as the film itself can trap further carriers. A bond is any contact within 0.45 Å of the covalent radii's sum that no third atom bridges at over 80°. Formation energies have the Fermi level at the method's own valence edge, and exchange atoms with graphite and ω-Ti. They leave out what the glass itself gained, where undoing the defect shows a gain. If the C held all the change, its formal valence would be the charge plus 4. An atom's spin or share is that in its Voronoi cell.", "charges_tried": ["+1", "0", "−1", "−2"], "site": "6 of 6", "place_angstrom": [2.35, 6.23, 9.11], "bonds_of_the_Ti_that_was_there_in_r2scan": "O at 1.76, O at 1.87, O at 1.99, O at 1.99, O at 2.07, O at 2.21 Å", "the_host_cells_atoms_by_number_of_bonds_in_r2scan": {"O": {"2": 15, "3": 45, "4": 12}, "Ti": {"5": 8, "6": 23, "7": 5}}, "structure_before_relaxing_made_from_the_r2scan_host": {"lattice_angstrom": [[10.582, -0.169, -0.152], [-0.168, 10.951, 0.12], [-0.153, 0.122, 10.548]], "positions_angstrom": {"O1": [-0.01, 3.15, 8.22], "O2": [9.37, 5.27, 8.88], "O3": [4.66, -0.02, 1.69], "O4": [3.52, 3.83, 6.7], "O5": [1.16, 2.45, 2.52], "O6": [7.96, 3.39, 7.78], "O7": [9.93, 7.89, 6.51], "O8": [0.43, 7.26, 8.75], "O9": [1.83, 9.92, 9.15], "O10": [1.32, 9.81, 6.56], "O11": [4.61, 10.17, 10.16], "O12": [5.74, 5.97, 4.16], "O13": [5.62, 3.78, 8.56], "O14": [8.03, 3.57, 0.27], "O15": [0.67, 0.61, 4.63], "O16": [9.16, 1.46, 3.09], "O17": [7.42, 1.65, 5.21], "O18": [1.47, 5.74, 0.22], "O19": [4.72, 2.76, 0.78], "O20": [10.18, -0.33, 0.87], "O21": [1.76, 2.77, 5.14], "O22": [5.36, 8.09, 8.54], "O23": [0.26, 4.29, 3.61], "O24": [9.64, 9.71, 8.53], "O25": [5.68, 10.99, 4.35], "O26": [4.63, 3.5, 3.89], "O27": [6.1, 4.71, 1.46], "O28": [6.47, 1.17, 0.17], "O29": [2.71, 4.11, 1.88], "O30": [10.23, 8.82, 3.35], "O31": [8.55, 1.42, 9.38], "O32": [7.33, 10.29, 2.22], "O33": [3.77, 10.02, 7.43], "O34": [6.11, 7.77, 0.71], "O35": [7.59, 6.44, 2.45], "O36": [2.42, 8.8, 2.45], "O37": [0.41, 1.0, 9.59], "O38": [1.6, 11.02, 2.26], "O39": [7.51, 7.66, 5.13], "O40": [1.88, 4.78, 8.23], "O41": [8.64, 7.13, 0.03], "O42": [3.81, 5.35, 9.89], "O43": [2.73, 7.62, 7.74], "O44": [9.64, 6.5, 4.27], "O45": [8.19, 5.31, 6.35], "O46": [0.36, 5.3, 6.32], "O47": [4.0, 1.53, 8.75], "O48": [7.36, 9.68, 10.12], "O49": [9.75, 5.23, 1.09], "O50": [1.84, 1.57, 7.21], "O51": [6.51, 9.68, 6.74], "O52": [2.88, 5.04, 4.55], "O53": [3.11, 10.13, 4.9], "O54": [6.7, 5.86, 9.69], "O55": [5.56, 5.92, 6.8], "O56": [6.58, 1.99, 2.82], "O57": [8.51, 10.13, 4.84], "O58": [3.34, 1.38, 3.77], "O59": [4.65, 8.32, 5.73], "O60": [1.79, 7.45, 5.09], "O61": [7.66, 7.31, 7.89], "O62": [5.93, 3.48, 5.94], "O63": [0.57, 8.12, 0.8], "O64": [5.29, 8.68, 2.81], "O65": [2.96, 7.82, 10.3], "O66": [0.15, 3.09, 0.41], "O67": [2.66, 1.29, 0.13], "O68": [7.97, 4.11, 4.16], "O69": [9.87, 2.75, 5.64], "O70": [4.68, 1.25, 6.09], "O71": [1.31, 6.26, 2.64], "O72": [4.0, 6.35, 1.9], "Ti73": [6.78, 5.05, 8.0], "Ti74": [7.83, 5.43, 0.76], "Ti75": [2.17, 0.76, 5.47], "Ti76": [6.95, 7.91, 9.56], "Ti77": [10.16, 6.58, 10.28], "Ti78": [2.37, 7.3, 1.41], "Ti79": [5.65, 1.98, 4.56], "Ti80": [6.58, 2.72, 1.18], "Ti81": [0.74, 4.36, 1.75], "Ti82": [4.63, 4.91, 5.28], "Ti83": [11.09, 9.3, 1.92], "Ti84": [7.84, 5.87, 4.22], "Ti85": [0.95, 1.36, 0.87], "Ti86": [4.27, 4.63, 0.94], "Ti87": [-0.04, 2.32, 4.13], "Ti88": [3.79, 9.01, 8.99], "Ti89": [0.86, 6.01, 4.39], "Ti90": [5.02, 10.27, 5.98], "Ti91": [7.78, 0.33, 3.63], "Ti92": [4.69, 2.73, 7.41], "Ti93": [8.13, 3.26, 5.85], "Ti94": [9.2, 3.14, 9.23], "Ti95": [3.24, 10.59, 3.04], "Ti96": [9.7, 6.07, 7.18], "Ti97": [6.29, 7.83, 6.63], "Ti98": [2.78, 3.29, 3.62], "Ti99": [9.21, 8.47, 4.88], "Ti100": [4.68, 1.02, -0.04], "Ti101": [1.21, 3.59, 6.98], "Ti102": [0.48, 9.05, 8.02], "Ti103": [9.09, -0.21, 9.76], "Ti104": [2.06, 0.79, 8.9], "Ti105": [2.75, 8.54, 6.1], "Ti106": [5.65, 6.99, 2.47], "Ti107": [5.99, 9.63, 1.24], "C108": [2.35, 6.23, 9.11]}}, "gap_in_hse06_ev": 4.19, "gap_in_r2scan_ev": 2.93, "levels": [{"charges": "+1/0", "above_valence_edge_in_hse06_ev": 0.75, "below_conduction_edge_in_hse06_ev": 3.44, "above_valence_edge_in_r2scan_ev": 0.2, "notes_on_hse06": ["Here the spin changes on the atoms beside the C, and hardly on the C itself."]}, {"charges": "0/−1", "above_valence_edge_in_hse06_ev": 3.16, "below_conduction_edge_in_hse06_ev": 1.02, "above_valence_edge_in_r2scan_ev": 2.66, "notes_on_hse06": ["Here a carrier lies mainly on the film's atoms beyond the defect's first neighbours at charge −1, in a trap that the film has anyway or that the defect made."]}, {"charges": "−1/−2", "above_valence_edge_in_hse06_ev": 3.75, "below_conduction_edge_in_hse06_ev": 0.44, "above_valence_edge_in_r2scan_ev": 3.25, "notes_on_hse06": ["Here a carrier lies mainly on the film's atoms beyond the defect's first neighbours at charge −1 and −2, in a trap that the film has anyway or that the defect made."]}], "vertical_levels": [{"from_charge": "+1", "to_charge": "0", "above_valence_edge_in_hse06_ev": 2.34, "below_conduction_edge_in_hse06_ev": 1.84}], "states_in_hse06": [{"charge": "+1", "unpaired_electrons": 1, "carriers": "on or beside the defect", "lowest_of_the_charges_tried_at_fermi_levels": "below 0.75 eV", "formation_energy_in_r2scan_ev": 6.16, "correction_included_in_hse06_ev": -0.13, "bonds_of_the_added_C": "O at 1.24, O at 1.26, O at 1.32 Å", "atoms_with_most_spin": [{"atom": "O40", "spin": 0.58, "from_the_added_atom_angstrom": 1.3, "bonds": "C at 1.26, Ti at 2.62 Å"}, {"atom": "O4", "spin": 0.32, "from_the_added_atom_angstrom": 3.0, "bonds": "Ti at 1.84, Ti at 1.92 Å"}], "other_minima": [{"uncorrected_energy_over_this_in_hse06_ev": -0.47, "unpaired_electrons": 1, "carriers": "some trapped elsewhere in the film"}, {"uncorrected_energy_over_this_in_hse06_ev": -0.36, "unpaired_electrons": 1, "carriers": "some trapped elsewhere in the film"}], "unpaired_electrons_tried_in_either_method": [1], "starts": {"HSE06": 4, "r²SCAN": 10}, "largest_force_ev_per_angstrom": 0.02, "relaxed_positions_of_atoms_that_moved_over_0.15_angstrom": {"O1": [0.11, 3.25, 8.37], "O4": [2.9, 3.75, 7.31], "O5": [1.16, 2.3, 2.63], "O8": [0.14, 7.33, 8.73], "O12": [5.75, 6.12, 4.04], "O13": [5.54, 3.87, 8.34], "O17": [7.26, 1.82, 5.27], "O18": [1.62, 5.56, 0.1], "O20": [10.29, -0.46, 0.89], "O26": [4.59, 3.74, 3.4], "O27": [6.27, 4.52, 1.5], "O28": [6.48, 0.94, 0.24], "O29": [2.6, 4.01, 1.95], "O34": [6.14, 7.93, 0.72], "O36": [2.46, 8.56, 2.49], "O38": [1.79, 10.82, 2.31], "O40": [2.02, 5.24, 8.6], "O42": [3.49, 4.84, 10.2], "O43": [2.43, 7.94, 7.73], "O50": [1.68, 1.38, 7.19], "O52": [2.86, 4.97, 4.71], "O58": [3.53, 1.61, 4.02], "O62": [5.31, 3.56, 5.72], "O63": [0.65, 7.94, 0.83], "O64": [5.05, 8.78, 2.75], "O65": [3.08, 7.88, 10.4], "O66": [0.12, 2.96, 0.55], "O70": [4.79, 1.3, 6.25], "O71": [1.33, 6.1, 2.62], "O72": [4.13, 6.25, 1.86], "Ti78": [2.44, 7.18, 1.28], "Ti79": [5.41, 2.05, 4.44], "Ti80": [6.67, 2.56, 1.16], "Ti81": [0.66, 4.23, 1.86], "Ti82": [4.68, 5.16, 5.11], "Ti85": [1.02, 1.24, 0.97], "Ti86": [4.39, 4.35, 1.51], "Ti90": [5.02, 10.39, 6.08], "Ti91": [7.69, 0.37, 3.77], "Ti92": [4.47, 2.8, 7.46], "Ti95": [3.44, 10.09, 2.96], "Ti101": [1.04, 3.49, 6.91], "Ti106": [5.66, 7.16, 2.39], "Ti107": [6.09, 9.85, 1.12], "C108": [2.38, 5.22, 9.81]}}, {"charge": "0", "unpaired_electrons": 0, "lowest_of_the_charges_tried_at_fermi_levels": "above 0.75 eV and below 3.16 eV", "formation_energy_in_r2scan_ev": 6.36, "bonds_of_the_added_C": "O at 1.21, O at 1.29, O at 1.33 Å", "other_minima": [{"uncorrected_energy_over_this_in_hse06_ev": 0.33, "unpaired_electrons": 0}], "unpaired_electrons_tried_in_either_method": [0], "starts": {"HSE06": 2, "r²SCAN": 12}, "largest_force_ev_per_angstrom": 0.018, "relaxed_positions_of_atoms_that_moved_over_0.15_angstrom": {"O4": [3.2, 3.76, 6.99], "O8": [0.1, 7.44, 8.75], "O18": [1.59, 5.66, 0.11], "O24": [9.74, 9.88, 8.38], "O40": [1.65, 5.09, 8.56], "O42": [3.37, 4.96, 9.93], "O43": [2.49, 7.94, 7.74], "O48": [7.46, 9.66, 9.99], "O62": [5.81, 3.55, 6.03], "O65": [3.09, 7.97, 10.43], "Ti86": [4.23, 4.5, 1.05], "Ti89": [1.03, 6.01, 4.38], "Ti92": [4.53, 2.73, 7.44], "C108": [2.14, 5.27, 9.65]}}, {"charge": "−1", "unpaired_electrons": 1, "carriers": "some trapped elsewhere in the film", "lowest_of_the_charges_tried_at_fermi_levels": "above 3.16 eV and below 3.75 eV", "formation_energy_in_r2scan_ev": 9.03, "correction_included_in_hse06_ev": 0.19, "bonds_of_the_added_C": "O at 1.21, O at 1.30, O at 1.32 Å", "atoms_with_most_spin": [{"atom": "Ti101", "spin": 0.87, "from_the_added_atom_angstrom": 3.3, "bonds": "O at 1.92, O at 2.03, O at 2.07, O at 2.12, O at 2.17, O at 2.20, O at 2.42 Å"}], "unpaired_electrons_tried_in_either_method": [1], "starts": {"HSE06": 2, "r²SCAN": 16}, "largest_force_ev_per_angstrom": 0.03, "relaxed_positions_of_atoms_that_moved_over_0.15_angstrom": {"O4": [3.43, 3.87, 6.81], "O8": [0.11, 7.43, 8.73], "O18": [1.59, 5.66, 0.07], "O24": [9.75, 9.89, 8.36], "O40": [1.7, 4.96, 8.58], "O42": [3.42, 5.04, 9.94], "O43": [2.5, 7.94, 7.74], "O46": [0.47, 5.44, 6.38], "O48": [7.46, 9.64, 9.95], "O65": [3.09, 7.99, 10.44], "Ti86": [4.24, 4.52, 1.07], "Ti89": [1.04, 6.01, 4.38], "Ti101": [1.33, 3.63, 6.9], "C108": [2.17, 5.25, 9.65]}}, {"charge": "−2", "unpaired_electrons": 2, "carriers": "some trapped elsewhere in the film", "lowest_of_the_charges_tried_at_fermi_levels": "above 3.75 eV", "formation_energy_in_r2scan_ev": 12.28, "correction_included_in_hse06_ev": 0.38, "bonds_of_the_added_C": "O at 1.21, O at 1.29, O at 1.32 Å", "atoms_with_most_spin": [{"atom": "Ti101", "spin": 0.87, "from_the_added_atom_angstrom": 3.3, "bonds": "O at 1.91, O at 2.03, O at 2.07, O at 2.12, O at 2.15, O at 2.19, O at 2.44 Å"}, {"atom": "Ti78", "spin": 0.75, "from_the_added_atom_angstrom": 3.1, "bonds": "O at 1.83, O at 1.97, O at 2.00, O at 2.06, O at 2.07, O at 2.24 Å"}], "other_minima": [{"uncorrected_energy_over_this_in_hse06_ev": 0.6, "unpaired_electrons": 0, "carriers": "on or beside the defect"}], "unpaired_electrons_tried_in_either_method": [0, 2], "starts": {"HSE06": 2, "r²SCAN": 27}, "largest_force_ev_per_angstrom": 0.022, "relaxed_positions_of_atoms_that_moved_over_0.15_angstrom": {"O8": [0.12, 7.4, 8.73], "O18": [1.58, 5.61, 0.07], "O24": [9.78, 9.87, 8.38], "O40": [1.72, 4.94, 8.57], "O42": [3.41, 4.98, 9.96], "O43": [2.49, 7.94, 7.73], "O46": [0.46, 5.43, 6.38], "O48": [7.5, 9.63, 9.93], "O65": [3.11, 7.94, 10.37], "Ti86": [4.24, 4.52, 1.1], "Ti89": [1.04, 6.0, 4.4], "Ti101": [1.33, 3.62, 6.91], "C108": [2.17, 5.21, 9.66]}}]}